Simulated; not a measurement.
{"formula": "ScAlSe3", "space_group": "Ama2", "property": "effective masses", "method": {"name": "r²SCAN+rVV10 without spin–orbit coupling or phonons, as the bare bands' conductivity masses, averaged over each edge's carriers at 300 K", "program": "The DFT code and BoltzTraP2 26.3.1", "known_error": "In our tests against HSE06 with spin–orbit coupling, r²SCAN's mean masses were 8% off for the electrons of 12 semiconductors and 13% off for the holes of nine, which were mostly too light."}, "notes": ["The layers lie in the ac plane.", "A carrier's mass is the harmonic mean over directions.", "The distance to the next band is the least at one k-point, among the states within 0.1 eV of the edge.", "Values are capped at 50 mₑ. A heavier mass is only rough, and the interpolation's noise can make it far too light.", "The remaining notes are on the crystal's structure and ground state.", "The gap in r²SCAN+rVV10 is typically 20 to 30% too narrow, by our tests."], "caution": "The crystal's structure or ground state is in some doubt; see the notes after the results.", "structure": {"cell": {"a": 3.863, "b": 21.444, "c": 6.375}, "sites": [["Sc", "4b", 0.25, 0.1714, 0], ["Al", "4b", 0.25, 0.3751, 0.0724], ["Se", "4b", 0.25, 0.0747, 0.7225], ["Se", "4b", 0.25, 0.2754, 0.2504], ["Se", "4b", 0.25, 0.3865, 0.7064]], "relaxed_in": "r²SCAN+rVV10", "starting_structure": "a calculated one from the Alexandria database"}, "values": {"electron_mass_mₑ": 0.98, "electron_masses_by_direction_mₑ": {"along a": 0.36, "along c": 3.4, "along b": "over 50"}, "electron_mass_within_layers_mₑ": 0.66, "electron_density_of_states_mass_mₑ": 2.4, "effective_density_of_conduction_states_at_300_K_per_cm3": 9.4e+19, "conduction_bottom_at": "Γ", "distance_to_the_next_conduction_band_eV": 0.05, "hole_mass_mₑ": 0.6, "hole_masses_by_direction_mₑ": {"along a": 0.25, "along c": 1.2, "along b": 5.6}, "hole_mass_within_layers_mₑ": 0.41, "hole_density_of_states_mass_mₑ": 0.95, "effective_density_of_valence_states_at_300_K_per_cm3": 2.3e+19, "valence_top_at": "Γ", "distance_to_the_next_valence_band_eV": 0.13}, "ground_state": {"method": "r²SCAN+rVV10", "program": "dft", "energy_above_hull_meV_per_atom": 25, "magnetic_order": "none"}, "notes_on_the_results": {"notes": ["Electrons, whose edge lies at Γ: 0.36 mₑ along a, 3.43 along c and 78 along b, with a harmonic mean of 0.98. Within the layers the mass runs from 0.36 mₑ along a to 3.43 along c, with a harmonic mean of 0.66. Their density-of-states mass, with all bands and valleys, is 2.41 mₑ. At the edge's own wavevector, the next band lies 0.08 eV higher. Among the states within 0.1 eV of the edge, that vertical distance falls to about 0.05 eV.", "The remaining notes are on the crystal's structure and ground state.", "The crystal lies 25 meV per atom above another structure of this formula, one built by analogy with a form of ScGaSe₃, in space group Pnma."]}, "run_times": {"this_property": ["r²SCAN+rVV10 single point with band energies (10 atoms, 36 k-points, bands at 49 k-points): 24 s on 4 vCPUs (AMD EPYC).", "r²SCAN+rVV10 single point with band energies, 5 runs (10 atoms, 36 k-points): from 13 s (bands at 113 k-points) to 22 s (bands at 320 k-points) on 16 vCPUs (AMD EPYC), summing to 87 s.", "BoltzTraP2, band interpolation and Boltzmann transport (10 atoms, 5 bands, 570 irreducible k-points): 14 s on 4 vCPUs (AMD EPYC).", "Together these used 26 vCPU-minutes."]}}